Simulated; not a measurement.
{"material": "amorphous Sn₇₃Ga₂₇ oxide", "family": "amorphous oxide semiconductors", "design": {"base": "Sn", "second": "Ga", "second_percent": 27, "third": null, "third_percent": 0, "fourth": null, "fourth_percent": 0}, "nominal_atomic_percent": {"Ga": 9.42, "O": 65.1, "Sn": 25.48}, "method": "One cell of this glass, which learned potentials quenched from the melt and DFT then relaxed. One cell's values scatter about the glass's. Springs kept the hot anions from pairing. So fast a quench leaves more disorder than a real glass has, and the composition may really crystallise or unmix. VASP then calculated the cells in r²SCAN+rVV10 at one k-point, without spin. A cell counts as relaxed if no force is over 0.15 eV/Å. A learned potential proposes how the ions follow a strain or a field, and directions in which it slides are pinned. That can leave one cell's modulus a fifth too high. The moduli are Voigt's averages, an upper bound. Neighbours are counted within 1.32 times the cation's usual distance to its three nearest anions, and their means are over the cations. The mean bond length averages each kind of bond's median. The formation energy is from the elements' crystals and molecules, whose runs had their own cutoff and k-meshes, with no correction. The electrons' responses are plain r²SCAN's. ε∞ is from our DFT code, by perturbation theory on a 3×3×3 mesh, with the cells as VASP had relaxed them. The ions' part of κ is VASP's, with Born charges from a finite field at one k-point. The spectrum is VASP's, of independent electrons on a 3×3×3 mesh, with the empty bands raised by HSE06's shift. Tauc's line is fitted where α is 30,000 to 200,000 per cm, and no gap is given where it ends well below the cells' lowest transitions. The index is at 633 nm, from our DFT code's ε∞, with that spectrum's dispersion.", "check_against_measurements": {"summary": "Against measurements on dense films and bulk glasses of oxides and oxynitrides, this method's mean error, and its root-mean-square error in a change, were: density 1% low and 5% (45 cases); Young's modulus 18% low and 21% (29 cases); index 1% high and 3% (34 cases); dielectric constant κ 3% low and 37% (76 cases); Tauc gap 13% low and 23% (31 cases, and 1 with no value). Over amorphous materials of all sorts, they were 1% high and 2% for 50 bond lengths, and 1% high and 13% for 53 coordination numbers. No formation energy or thermal conductivity was compared. Those cases had ε∞ from VASP's finite field at one k-point, so the index and κ with our DFT code's ε∞ haven't been compared with measurements.", "properties": {"density": {"bar": "met", "least_change_taken_as_resolved": "12%"}, "Young's modulus": {"bar": "missed, with an error in a change of 21% (23% among films), against a bar of 11% and 64% for predicting no change", "least_change_taken_as_resolved": "26%"}, "refractive index": {"bar": "missed, with an error in a change of 4.1% among films, against a bar of 3.5% and 19% for predicting no change", "least_change_taken_as_resolved": "7%"}, "dielectric constant κ": {"bar": "missed, with an error in a change of 37% (45% among films), against a bar of 15% and 90% for predicting no change", "least_change_taken_as_resolved": "57%"}, "mean bond length": {"bar": "missed, with an error in a change of 2.7% among films, against a bar of 2% and 22% for predicting no change", "least_change_taken_as_resolved": "4%"}, "mean coordination number": {"bar": "missed, with an error in a change of 13% (15% among films), against a bar of 10% and 69% for predicting no change", "least_change_taken_as_resolved": "17%"}}}, "atoms_in_the_cell": {"Ga": 10, "O": 67, "Sn": 26}, "density_g_per_cm3": 6.189, "youngs_modulus_gpa": 128.333, "mean_coordination": 5.528, "mean_bond_length_angstrom": 2.032, "formation_energy_ev_per_atom": -1.799, "static_dielectric_constant": 12.119, "refractive_index": 2.073, "bulk_modulus_gpa": 112.915, "shear_modulus_gpa": 48.961, "electronic_dielectric_constant": 4.102, "hse06_gap_between_levels_at_gamma_ev": 2.479, "failures": [], "structure_from_the_learned_potential": {"cubic_cell_side_angstrom": 10.948, "positions_angstrom": {"Ga": [[7.992, 4.51, 5.83], [2.883, 10.02, 1.444], [5.118, 6.105, 2.887], [0.567, 8.388, 1.584], [4.752, 1.24, 5.583], [8.507, 9.546, 2.589], [6.906, 7.546, 4.727], [0.236, 0.451, 3.196], [9.352, 1.792, 7.13], [1.638, 3.312, 3.188]], "O": [[4.21, 2.88, 0.425], [3.193, 2.444, 3.339], [5.768, 1.78, 4.134], [4.343, 2.85, 8.617], [8.96, 10.158, 8.183], [5.827, 0.783, 7.058], [9.617, 7.989, 6.825], [6.918, 6.001, 3.316], [9.929, 5.417, 9.596], [2.739, 0.788, 0.662], [7.053, 9.086, 1.407], [1.237, 9.914, 2.7], [3.562, 10.562, 8.793], [0.242, 9.298, 5.181], [5.856, 3.921, 2.104], [8.619, 8.173, 9.888], [4.532, 9.354, 0.734], [9.457, 3.634, 6.818], [3.702, 5.455, 3.83], [10.474, 3.183, 0.026], [9.402, 0.261, 3.111], [1.402, 0.613, 4.667], [8.052, 3.522, 4.185], [9.849, 9.174, 1.246], [1.832, 8.895, 7.236], [2.598, 7.72, 1.97], [6.747, 8.83, 6.312], [3.99, 10.413, 5.743], [6.93, 5.692, 0.559], [3.428, 2.238, 6.222], [4.406, 5.903, 1.117], [0.226, 7.32, 3.124], [2.835, 7.894, 4.816], [8.479, 1.086, 5.744], [1.343, 5.891, 7.849], [0.734, 6.97, 0.331], [9.53, 5.658, 5.381], [6.251, 9.292, 8.964], [1.627, 9.421, 0.233], [5.414, 7.947, 3.662], [7.221, 6.539, 8.542], [4.662, 5.284, 9.339], [0.645, 1.988, 2.242], [8.536, 8.194, 3.969], [1.308, 4.856, 2.225], [3.687, 10.325, 3.13], [0.815, 3.398, 4.881], [6.594, 3.908, 7.124], [8.371, 1.851, 8.688], [0.225, 9.471, 9.081], [1.083, 6.258, 5.34], [8.014, 0.115, 10.852], [5.67, 0.573, 1.592], [2.065, 4.852, 10.437], [3.134, 7.522, 9.478], [8.216, 2.537, 1.768], [6.823, 6.085, 5.908], [7.119, 10.442, 3.675], [6.974, 3.324, 10.141], [0.079, 0.855, 7.105], [3.704, 5.246, 6.913], [5.683, 0.932, 9.801], [10.354, 0.756, 10.659], [9.318, 5.504, 1.359], [1.244, 3.416, 7.484], [4.505, 7.716, 7.199], [1.976, 2.256, 9.568]], "Sn": [[5.09, 9.723, 7.331], [6.189, 10.216, 10.811], [5.589, 5.792, 7.525], [2.621, 7.036, 6.71], [2.05, 6.439, 3.472], [7.889, 8.418, 7.928], [4.798, 2.214, 2.313], [2.353, 9.777, 4.6], [5.539, 9.692, 2.677], [10.189, 7.498, 4.867], [0.139, 4.796, 6.461], [1.543, 1.962, 6.138], [3.761, 1.423, 9.92], [0.085, 5.083, 0.338], [2.777, 4.299, 8.556], [8.336, 6.231, 10.298], [7.84, 4.508, 2.354], [6.371, 2.313, 8.364], [10.713, 9.723, 7.122], [8.633, 2.096, 10.763], [5.438, 4.441, 0.067], [2.178, 9.197, 9.264], [0.977, 1.789, 0.257], [2.798, 6.65, 0.235], [9.59, 9.894, 10.277], [7.838, 1.426, 3.934]]}}, "structure_relaxed_by_dft": {"cubic_cell_side_angstrom": 10.922, "positions_angstrom": {"Ga": [[7.961, 4.496, 5.82], [2.868, 9.994, 1.452], [5.112, 6.077, 2.886], [0.561, 8.363, 1.581], [4.741, 1.255, 5.568], [8.482, 9.519, 2.582], [6.887, 7.533, 4.711], [0.231, 0.448, 3.201], [9.335, 1.775, 7.12], [1.635, 3.309, 3.189]], "O": [[4.2, 2.879, 0.432], [3.189, 2.423, 3.355], [5.768, 1.796, 4.127], [4.344, 2.856, 8.616], [8.926, 10.148, 8.143], [5.831, 0.786, 7.038], [9.61, 7.957, 6.82], [6.925, 6.003, 3.303], [9.918, 5.4, 9.544], [2.739, 0.795, 0.68], [7.029, 9.046, 1.405], [1.232, 9.886, 2.7], [3.56, 10.542, 8.768], [0.225, 9.289, 5.152], [5.849, 3.922, 2.108], [8.601, 8.146, 9.864], [4.51, 9.319, 0.722], [9.426, 3.623, 6.815], [3.687, 5.414, 3.823], [10.448, 3.171, 0.019], [9.37, 0.265, 3.076], [1.396, 0.62, 4.671], [8.048, 3.509, 4.181], [9.819, 9.145, 1.244], [1.831, 8.901, 7.193], [2.59, 7.711, 1.962], [6.735, 8.813, 6.287], [3.978, 10.4, 5.737], [6.916, 5.693, 0.547], [3.422, 2.249, 6.245], [4.396, 5.895, 1.113], [0.214, 7.284, 3.111], [2.824, 7.87, 4.799], [8.507, 1.052, 5.707], [1.332, 5.902, 7.841], [0.735, 6.956, 0.308], [9.493, 5.648, 5.368], [6.237, 9.257, 8.941], [1.609, 9.416, 0.219], [5.378, 7.922, 3.656], [7.214, 6.512, 8.499], [4.655, 5.292, 9.314], [0.641, 1.986, 2.24], [8.521, 8.181, 3.964], [1.311, 4.846, 2.206], [3.682, 10.313, 3.139], [0.792, 3.397, 4.879], [6.573, 3.892, 7.112], [8.358, 1.846, 8.683], [0.212, 9.432, 9.045], [1.076, 6.235, 5.331], [7.992, 0.108, 10.831], [5.655, 0.571, 1.585], [2.073, 4.831, 10.409], [3.121, 7.515, 9.436], [8.192, 2.522, 1.772], [6.783, 6.063, 5.881], [7.086, 10.412, 3.683], [6.961, 3.32, 10.13], [0.097, 0.854, 7.109], [3.688, 5.233, 6.885], [5.673, 0.92, 9.781], [10.338, 0.741, 10.644], [9.307, 5.468, 1.349], [1.231, 3.423, 7.482], [4.493, 7.705, 7.179], [1.963, 2.219, 9.527]], "Sn": [[5.088, 9.705, 7.308], [6.173, 10.172, 10.787], [5.568, 5.781, 7.5], [2.611, 7.026, 6.695], [2.044, 6.417, 3.459], [7.877, 8.397, 7.901], [4.788, 2.212, 2.311], [2.35, 9.758, 4.603], [5.518, 9.665, 2.671], [10.168, 7.479, 4.856], [0.121, 4.8, 6.469], [1.54, 1.975, 6.133], [3.755, 1.417, 9.907], [0.093, 5.069, 0.319], [2.776, 4.289, 8.535], [8.319, 6.201, 10.249], [7.836, 4.498, 2.358], [6.362, 2.303, 8.354], [10.679, 9.711, 7.091], [8.614, 2.085, 10.748], [5.426, 4.44, 0.065], [2.165, 9.193, 9.231], [0.98, 1.78, 0.258], [2.798, 6.644, 0.222], [9.57, 9.863, 10.256], [7.826, 1.419, 3.914]]}}, "run_times": ["r²SCAN response to a field in our DFT code, 4 runs (98 to 103 atoms): 28 to 30 s each on one H100."]}